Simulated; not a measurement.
{"formula": "C15H17N3O", "space_group": "P-1", "property": "spin–orbit splittings at the band edges", "method": {"name": "r²SCAN with spin–orbit coupling", "program": "dft", "known_error": "In our tests on 11 semiconductors with no atom heavier than tellurium, r²SCAN's split-off energies were typically 5% under the measured ones (in Carrier and Wei, arXiv:cond-mat/0403409), while its gaps are usually too narrow, and its spin splittings have had only one test against measurement (Sakano et al., arXiv:1205.3005)."}, "notes": ["The bands, and so the gap, were made self-consistent with spin–orbit coupling, with no atom moved.", "The crystal has an inversion, which with time reversal keeps every level twofold, so no band's spins are split.", "Coordinates of k are in the reciprocal axes of the conventional cell.", "The remaining notes are on the crystal's structure and ground state.", "In a crystal of molecules, the gap in r²SCAN+rVV10 was typically 35 to 45% narrower than by G₀W₀ in our tests."], "values": {"r²SCAN_gap_without_the_coupling_eV": 2.86, "r²SCAN_gap_with_the_coupling_eV": 2.86, "valence_top_at": "zone-boundary point k = (0, 0.5, 0.5)", "conduction_bottom_at": "zone-boundary point k = (0.5, 0, 0)", "valence_spin_splitting_meV": 0, "valence_spin_splitting_coefficient_α_eV_Å": 0, "conduction_spin_splitting_meV": 0, "conduction_spin_splitting_coefficient_α_eV_Å": 0}, "structure": {"cell": {"a": 6.767, "b": 6.984, "c": 14.645, "alpha": 81.01, "beta": 82.1, "gamma": 65.63}, "sites": [["C", "2i", 0.0147, 0.1785, 0.3565], ["C", "2i", 0.0638, 0.0677, 0.7178], ["C", "2i", 0.0631, 0.0454, 0.2867], ["C", "2i", 0.1427, 0.308, 0.3595], ["C", "2i", 0.1612, 0.8057, 0.5774], ["C", "2i", 0.2173, 0.6625, 0.5031], ["C", "2i", 0.2357, 0.0529, 0.6516], ["C", "2i", 0.2303, 0.5174, 0.8445], ["C", "2i", 0.2457, 0.3231, 0.8893], ["C", "2i", 0.2831, 0.9227, 0.5817], ["C", "2i", 0.3937, 0.5265, 0.7769], ["C", "2i", 0.4108, 0.8553, 0.1984], ["C", "2i", 0.4199, 0.1336, 0.8689], ["C", "2i", 0.427, 0.9272, 0.9159], ["C", "2i", 0.4308, 0.6557, 0.2443], ["H", "2i", 0.0289, 0.1635, 0.7743], ["H", "2i", 0.0527, 0.4728, 0.3319], ["H", "2i", 0.0822, 0.71, 0.4596], ["H", "2i", 0.0937, 0.6602, 0.8625], ["H", "2i", 0.1076, 0.0668, 0.9706], ["H", "2i", 0.1178, 0.3213, 0.9421], ["H", "2i", 0.1723, 0.3103, 0.4307], ["H", "2i", 0.2517, 0.4993, 0.5331], ["H", "2i", 0.2487, 0.1704, 0.187], ["H", "2i", 0.2992, 0.2487, 0.3191], ["H", "2i", 0.2998, 0.6332, 0.9786], ["H", "2i", 0.3351, 0.1393, 0.6562], ["H", "2i", 0.3103, 0.7055, 0.0777], ["H", "2i", 0.3055, 0.6461, 0.2969], ["H", "2i", 0.3593, 0.6645, 0.4585], ["H", "2i", 0.3846, 0.6773, 0.7412], ["H", "2i", 0.4193, 0.9069, 0.5306], ["O", "2i", 0.4174, 0.2449, 0.0946], ["N", "2i", 0.2262, 0.7527, 0.0198], ["N", "2i", 0.2341, 0.0351, 0.2183], ["N", "2i", 0.2488, 0.9353, 0.9732]], "relaxed_in": "r²SCAN+rVV10", "starting_structure": "a measured one from the Crystallography Open Database"}, "ground_state": {"method": "r²SCAN+rVV10", "program": "dft", "energy_above_hull_meV_per_atom": 164, "magnetic_order": "none"}, "notes_on_the_results": {"notes": ["Without the coupling, neither edge is a threefold level that lies clear of the other bands, so no split-off energy is given."]}, "run_times": {"this_property": ["r²SCAN single point, 2 runs (72 atoms): 11 s (72 k-points) and 12 s (18 k-points) on 16 vCPUs.", "r²SCAN single point with band energies, 2 runs (72 atoms, 18 k-points): 14 s (bands at 14 k-points) and 30 s (bands at 54 k-points) on 16 vCPUs (Intel Xeon).", "r²SCAN+SOC single point with band energies (72 atoms, 18 k-points, with a search for the band edges over many further k-points): 19 s on 16 vCPUs (AMD EPYC).", "Together these used 23 vCPU-minutes."]}}